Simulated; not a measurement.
{"property": "capture of carriers at a defect's level", "host": "bixbyite In₂O₃", "formula": "In2O3", "space_group": "Ia-3", "defect": "Mo on a site of In next to an interstitial F", "symbol": "Mo_In–F_i", "level": "(+1/0)", "lies_on": "site 2 of In's 2 kinds (6 O at a mean 2.19 Å in the crystal)", "series": ["Capture at the levels of Mo_In–F_i in bixbyite In₂O₃", "Capture at the (+1/0) level of Mo_In in bixbyite In₂O₃, alone and with a neighbouring defect", "Capture at the (+1/0) level of F_i in bixbyite In₂O₃, alone and with a neighbouring defect"], "method": "Every value is calculated by DFT, and not measured, in our plane-wave PAW DFT code. Each is under its method's name: the screened hybrid HSE06; DD-r²SCAN, which is r²SCAN with a share of 1/ε∞ = 0.232 of unscreened exact exchange; the middle-range hybrid HISS; or plain r²SCAN, whose gap is too narrow. The cell has 160 sites, on r²SCAN's lattice, with one mean-value k-point and smooth cutoffs centred on 510 eV (HSE06 and HISS) and 570 eV (DD-r²SCAN and r²SCAN). Each charge's start came from a search of many sites, shapes and spins in r²SCAN and HSE06, on an earlier build. HSE06 relaxed those starts. To find two states that a downhill path joins, one charge's structure is then given the other charge and relaxed. Each method relaxed both states at those spins, and followed each along the line through the minima, with closed shells kept unpolarised. Lower electronic states were searched for at both minima's structures, and not at the other points. The points take a looser SCF tolerance than the default, which moved a test's energy by under 0.2 meV. Where the carrier leaves its orbital on the defect, the difference of the two curves is extended as a straight line. Levels have Kumagai and Oba's correction (Phys. Rev. B 89, 195205), and count from that method's own band edges. The ions beyond the cell are added, as a second vibration that a point charge displaces, to the relaxation energies, Huang–Rhys factors, light, barriers and cross-sections. Cross-sections follow Alkauskas, Yan and Van de Walle (Phys. Rev. B 90, 075202), on each method's anharmonic curves. All take HSE06's electron–phonon coupling with the bands within 26 meV of the edge, uncorrected for the cell's charge, and a point charge's Sommerfeld factor at HSE06's harmonic mean mass. That analysis is by our own code. There is no spin–orbit coupling, dispersion term, vibrational entropy or narrowing of the gap by vibrations.", "lab_check": {"result": "This kind missed most of the marks that were set before it was compared with measurements. Only its levels passed. The figures are HSE06's, mostly for Si, Ge and GaN, and no gate oxide or silicon nitride was checked.", "levels": "Passed in HSE06 and DD-r²SCAN, and missed in the other two. 55 of 57 were found, and missed by 0.13 eV on average (10% of the gap), and by up to 0.67. DD-r²SCAN's missed by 0.13, HISS's by 0.18 and r²SCAN's by 0.28. Differences within a host missed by 0.14 eV, which is 90% of their mean size, though those over 0.2 eV had the right sign in 93% of pairs. The only three in oxides (Ga₂O₃ and ZnO) were all about 0.4 eV too shallow (34 to 71% of their depth). HSE06's gaps of GaN and AlN are 8% too narrow, and the other hybrids' 5 to 16% too wide. Oxides' gaps may be further off.", "relaxation_energies": "Missed. 20 were too large by 0.17 eV on average (53% of the measured mean), as an offset and not a factor, and the other hybrids' were larger still. In GaN about 0.07 eV of that comes from how the measured ones are defined. Changes within a host were good to 28%, and those over 0.1 eV had the right sign in 96% of pairs. Ten phonon energies were 37% too low, largely as they leave out the ions beyond the cell.", "light": "Missed. All 16 energies were too low, by 0.45 eV on average (17%; DD-r²SCAN's missed by 12% and HISS's by 11%) and by up to 1.3 in ZnO, though changes over 0.2 eV within a host all had the right sign. Ten widths in GaN were within 11% on average, but their order was unreliable.", "cross_sections": "Missed badly. 30 of 44 got a value. The 16 that release under three times their relaxation energy were off by a median factor of 10, and by up to 10⁵. The other 14 were off by a median factor of about 6,000, and by up to 10¹⁰ or more, nearly all too low, as were all 7 at attractive centres.", "barriers": "Missed. The cross-sections' own had a value for only 11, which missed by 0.02 eV on average, or as much as their size. Of the 16 classical barriers on the curves, 8 were under 0.1 eV, and the rest were 0.12 to 2.3 eV. So a high barrier or a small cross-section here doesn't show that the real capture is slow."}, "known_error": "A random sample, of 69 levels of 25 defects, was repeated in HSE06 in a cell about twice as large, at one k-point. In gaps over 2 eV the levels moved by 0.3% of the gap on average, the relaxation energies by 1.5% of their mean and the barriers by 5% of theirs. In narrower gaps those were 1.3%, 7% and 27%, the last mostly in a few cases. Cross-sections typically moved under twofold, but at worst by over 10⁵ (in Ge). By the later, fuller set of those repeats, about one in nine distances between the minima, and one in seven Huang–Rhys factors, moved by 10% or more. Searching 26 crossings in all coordinates changed their barriers by about 20% of their mean, and lowered 5 by over 0.1 eV. In a small cell, VASP's HSE06 repeated 172 sums of the two relaxation energies to 0.3% of their mean in the wider gaps, and to 0.5% in the narrower. In one more it ended in another electronic state, and was 55% higher. A barrier that rests on an extended curve is rough. Searching 61 defects again, with three times the random moves, found a lower state at 7 of their 183 stable charges (4%).", "definitions": "Q is the mass-weighted distance along the straight line from the higher charge's minimum (x = 0) to the lower's (x = 1). A charge's relaxation energy is its energy at the other's structure above its own minimum. Its phonon energy is from the cell's curvature along Q about that minimum, and its Huang–Rhys factor counts the phonons in its relaxation. A barrier on the curves is the least classical energy at which the two states meet, with the carrier at its band's edge. Tunnelling or a crossing off the line can make a real activation energy far lower, and a repulsive centre's field adds to it. Marcus's is (released − λ)²/4λ, for the mean relaxation energy λ, where the two are within twofold. A capture is inverted if it releases more than the final charge's relaxation energy. Light's energies are vertical ones, between the level and that band's edge. They're given where they lie in the gap and both charges keep the carrier on the defect, and don't show that it glows. A width is at half height, for a Gaussian. It takes one vibration along the line for all those in the cell, and so is narrower than they would give wherever soft and stiff ones both take part. A cross-section is for direct capture by many phonons alone, into one final structure, and is the coefficient over √(3kT/m), with the density-of-states mass. It leaves out capture through excited or hydrogen-like states, other vibrations, Auger capture and light, so a real one can be far larger. The carrier is taken to be in its band, though many oxides trap holes by themselves. A host's atom between the sites, with an empty site beside it, has sometimes just swung aside by about 1 Å, with its bonds whole. A small v is a vacancy.", "notes_with_values_in_HSE06_unless_they_name_another_method": ["In this host HSE06 traps a hole with no defect, about 0.12 eV from its band's edge. So a defect binds one only by as much as its level is deeper than that.", "Some of these results are doubtful; see the notes after them."], "band_gap_eV": {"HSE06": 2.6, "DD-r²SCAN": 3.52, "HISS": 3.55, "r²SCAN": 1.67}, "level_above_valence_band_eV": {"HSE06": 2.55, "DD-r²SCAN": 2.85, "HISS": 2.78, "r²SCAN": 1.97}, "distance_between_the_minima_u½Å": {"HSE06": 2.29, "DD-r²SCAN": 2.29, "HISS": 2.14, "r²SCAN": 2.55}, "longest_move_of_an_atom_Å": {"HSE06": 0.22, "DD-r²SCAN": 0.22, "HISS": 0.19, "r²SCAN": 0.26}, "part_of_each_relaxation_energy_from_ions_beyond_the_cell_eV": 0.22, "states": [{"charge": 1, "net_spin_μB": 1, "structure_in_HSE06": "One Mo lies on a 6-fold site of In, with 6 O at 1.85 to 2.17 Å and 1 F at 2.07 Å. One F lies between the sites, with 1 Mo at 2.07 Å, 2 In at 2.21 to 2.37 Å and 6 O at 2.31 to 2.82 Å. Those two atoms are 2.07 Å apart. Of the host's other atoms, these have drawn apart: O–In from 2.21 to 3.08 Å.", "relaxation_energy_eV": {"HSE06": 0.95, "DD-r²SCAN": 1.0, "HISS": 1.05, "r²SCAN": 0.86}, "phonon_energy_meV": {"HSE06": 36, "DD-r²SCAN": 38, "HISS": 41, "r²SCAN": 31}, "Huang_Rhys_factor": {"HSE06": 23.0, "DD-r²SCAN": 24.0, "HISS": 23.0, "r²SCAN": 24.0}}, {"charge": 0, "net_spin_μB": 2, "structure_in_HSE06": "One Mo lies on a 6-fold site of In, with 6 O at 1.96 to 2.17 Å and 1 F at 2.07 Å. One F lies between the sites, with 1 Mo at 2.07 Å, 3 In at 2.23 to 2.70 Å and 6 O at 2.33 to 2.71 Å. Those two atoms are 2.07 Å apart.", "relaxation_is_a_rough_one_from_an_extended_curve_in": "HSE06 and r²SCAN", "relaxation_energy_eV": {"HSE06": 0.98, "DD-r²SCAN": 1.05, "HISS": 1.11, "r²SCAN": 0.82}, "phonon_energy_meV": {"HSE06": 34, "DD-r²SCAN": 35, "HISS": 39, "r²SCAN": 28}, "Huang_Rhys_factor": {"HSE06": 25.0, "DD-r²SCAN": 27.0, "HISS": 26.0, "r²SCAN": 24.0}}], "electron_capture": {"reaction": "Mo_In–F_i(+1) + e⁻ → Mo_In–F_i(0)", "centre": "attractive", "energy_released_eV": {"HSE06": 0.05, "DD-r²SCAN": 0.67, "HISS": 0.76, "r²SCAN": -0.3}, "barrier_rests_on_an_extended_curve_in": "r²SCAN", "barrier_on_the_curves_eV": {"DD-r²SCAN": 0.03, "HISS": 0.03}, "Marcus's_barrier_eV": {"HSE06": 0.22, "DD-r²SCAN": 0.03, "HISS": 0.02, "r²SCAN": 0.39}, "absorbed_light_that_frees_the_carrier_eV": {"HSE06": 1.01, "DD-r²SCAN": 1.68, "HISS": 1.81, "r²SCAN": 0.57}, "doubts_on_the_cross_section": "An attractive centre often captures much faster through its hydrogen-like states.", "direct_multiphonon_cross_section_at_300_K_cm²": {"HSE06": 5.8e-19, "DD-r²SCAN": 1.1e-15, "HISS": 1.2e-15, "r²SCAN": 3.3e-22}, "its_range_among_the_hybrids_in_decades": 3.3, "in_HSE06": {"coupling_eV_per_u½Å": 0.0097, "coupling_taken_at": "Mo_In–F_i(0)", "Sommerfeld_factor_at_300_K": 7.3, "coefficient_at_300_K_cm³_per_s": 1.5e-11, "cross_section_cm²": {"150 K": 7.4e-21, "450 K": 3.6e-18}, "its_activation_energy_near_300_K_eV": 0.14}}, "hole_capture": {"reaction": "Mo_In–F_i(0) + h⁺ → Mo_In–F_i(+1)", "centre": "neutral", "energy_released_eV": {"HSE06": 2.55, "DD-r²SCAN": 2.85, "HISS": 2.78, "r²SCAN": 1.97}, "barrier_rests_on_an_extended_curve_in": "HSE06, DD-r²SCAN, HISS and r²SCAN", "Marcus's_barrier_eV": {"HSE06": 0.65, "DD-r²SCAN": 0.81, "HISS": 0.67, "r²SCAN": 0.38}, "emitted_light_eV": {"HSE06": 1.6, "DD-r²SCAN": 1.84, "HISS": 1.73, "r²SCAN": 1.1}, "its_width_at_0_K_eV": {"HSE06": 0.46, "DD-r²SCAN": 0.47, "HISS": 0.49, "r²SCAN": 0.42}, "direct_multiphonon_cross_section_at_300_K_cm²": {"HSE06": 5.9e-24, "DD-r²SCAN": "under 1e-24", "HISS": 2.1e-24, "r²SCAN": 3.4e-20}, "in_HSE06": {"coupling_eV_per_u½Å": 0.0079, "coupling_taken_at": "Mo_In–F_i(0)", "Sommerfeld_factor_at_300_K": 1.0, "coefficient_at_300_K_cm³_per_s": 3.1e-17, "cross_section_cm²": {"150 K": "under 1e-24", "450 K": 1.2e-22}, "its_activation_energy_near_300_K_eV": 0.17}}, "agreement_between_methods": {"the_level_lies": {"in the gap's upper half": "HSE06, DD-r²SCAN and HISS", "outside the gap": "r²SCAN"}, "the_lower_barrier_on_the_curves_is": {"the electron's": "HSE06, DD-r²SCAN and HISS", "neither, within 0.05 eV or both too high": "r²SCAN"}, "the_electron's_capture_is": {"not inverted": "HSE06, DD-r²SCAN, HISS and r²SCAN"}, "the_hole's_capture_is": {"inverted": "HSE06, DD-r²SCAN, HISS and r²SCAN"}, "range_of_λ_among_the_hybrids_as_percent_of_its_mean": 11}, "atoms_in_HSE06": {"orbital_that_takes_the_carrier": "By Löwdin's projections at x = 0.5 and one k-point, which can make like atoms differ, it has 70% on Mo1 (mostly d) and 7% on O1 (mostly p), and 1% on the half of the atoms that is furthest from the defect.", "bonds_and_near_distances_that_change_most_Å_from_+1_to_0": ["O2–Mo1 1.945 → 2.088", "O3–Mo1 1.981 → 2.118", "In4–O2 2.312 → 2.193", "O3–In2 2.372 → 2.253", "O1–Mo1 1.846 → 1.962", "O3–In3 2.301 → 2.202"], "columns": "atom | place at x = 0, in Å from the defect's middle | move to x = 1, in Å | moments at x = 0 and 1, in μB | Bader charges likewise", "nearest_atoms": ["Mo1 | 0.62 -0.76 -0.32 | 0.03 0.04 -0.01 | 0.82 1.65 | 2.69 2.38", "F1 | -0.62 0.76 0.32 | -0.01 -0.07 0.14 | 0.01 0.02 | -0.77 -0.78", "O1 | -0.48 -0.36 -1.75 | -0.13 0.17 0.01 | 0.00 0.04 | -1.16 -1.25", "O2 | -0.73 -1.75 0.67 | -0.07 -0.07 0.02 | 0.04 0.05 | -1.24 -1.29", "O3 | 1.50 0.30 1.09 | 0.08 0.13 0.08 | 0.00 0.02 | -1.21 -1.26", "O4 | 1.40 -2.08 -1.77 | 0.00 0.00 -0.04 | 0.02 0.02 | -1.26 -1.29", "O5 | 1.85 -2.17 0.76 | 0.00 0.03 0.01 | 0.01 0.02 | -1.28 -1.29", "O6 | 1.88 0.57 -1.49 | 0.00 0.01 0.00 | 0.02 0.03 | -1.30 -1.30", "In1 | -2.30 1.85 -0.61 | 0.06 -0.07 -0.03 | 0.00 0.00 | 2.00 2.01", "In2 | 0.27 2.06 2.10 | 0.03 -0.02 0.01 | 0.00 0.01 | 2.01 2.01", "O7 | -1.33 3.05 0.85 | 0.01 -0.02 -0.01 | 0.00 0.00 | -1.30 -1.30", "O8 | -3.24 0.64 0.86 | 0.00 -0.01 -0.02 | 0.00 0.00 | -1.30 -1.30", "O9 | -0.75 0.53 3.13 | -0.01 0.00 0.04 | 0.00 0.00 | -1.30 -1.30", "In3 | 2.93 1.71 -0.04 | -0.01 0.00 0.02 | 0.00 0.01 | 1.98 1.97", "In4 | -2.21 -3.38 -0.05 | 0.02 0.02 0.01 | 0.00 0.01 | 1.98 1.97"]}, "curves_in_HSE06": {"columns": "x | Q in u½Å | the cell's energy in eV above its own minimum, of Mo_In–F_i(+1) | of Mo_In–F_i(0). Brackets mark a point that the curve leaves out, as one charge's electrons are changing their state there or before it, and a dash one that wasn't obtained.", "points": ["-1.60 | -3.66 | 2.293 | (3.133)", "-1.21 | -2.76 | 1.420 | (1.932)", "-0.82 | -1.87 | 0.620 | (1.143)", "-0.42 | -0.96 | 0.155 | (0.690)", "0.00 | 0.00 | 0.000 | (0.545)", "0.25 | 0.57 | 0.050 | 0.422", "0.50 | 1.15 | 0.195 | 0.185", "0.75 | 1.72 | 0.425 | 0.046", "1.00 | 2.29 | 0.732 | 0.000", "1.44 | 3.29 | 1.425 | 0.134", "1.93 | 4.41 | (2.394) | 0.594", "2.43 | 5.57 | – | 1.403", "2.95 | 6.75 | – | 2.622"]}, "host_crystal": {"primitive_cell_Å": ["5.0785 5.0785 5.0785", "5.0785 -5.0785 -5.0785", "-5.0785 5.0785 -5.0785"], "supercell_matrix": [[-1, 1, 0], [-1, -1, -2], [-1, -2, -1]], "nearest_image_Å": 14.4, "means_over_directions_in_r²SCAN": {"optical_permittivity": 4.31, "static_permittivity": 10.5, "mean_longitudinal_optical_phonon_meV": 70}, "masses_of_one_band_and_valley_in_HSE06": {"electron": {"density_of_states": 0.22, "harmonic_mean": 0.22}, "hole": {"density_of_states": 5.0, "harmonic_mean": 4.4}}}, "notes_on_the_results": {"notes_with_values_in_HSE06_unless_they_name_another_method": ["When the lowest Mo_In–F_i(+1) was given an electron, a carrier stayed spread over the cell as it relaxed.", "In r²SCAN the level lies outside the gap, so one of the two charges would give up its carrier to a band."]}, "run_times": ["HSE06 relaxation and search for lower electronic states in our DFT code, 4 runs (161 atoms): 26 to 47 s each on one H100.", "HSE06 in our DFT code: both charges' relaxations, the points of both curves, and the searches for lower electronic states (161 atoms): 320 s on one H100.", "HSE06 relaxation of the perfect supercell, and band edges in the primitive cell, in our DFT code (160 atoms): 18 s on one H200.", "HSE06 electron–phonon couplings with the band edges in our DFT code (161 atoms): 159 s on one H100.", "DD-r²SCAN in our DFT code: both charges' relaxations, the points of both curves, and the searches for lower electronic states (161 atoms): 437 s on one H100.", "DD-r²SCAN relaxation of the perfect supercell, and band edges in the primitive cell, in our DFT code (160 atoms): 16 s on one H100.", "HISS in our DFT code: both charges' relaxations, the points of both curves, and the searches for lower electronic states (161 atoms): 467 s on one H100.", "HISS relaxation of the perfect supercell, and band edges in the primitive cell, in our DFT code (160 atoms): 38 s on one H200.", "r²SCAN in our DFT code: both charges' relaxations, the points of both curves, and the searches for lower electronic states (161 atoms): 1,949 s on 32 vCPUs (AMD EPYC 9755).", "r²SCAN relaxation of the perfect supercell, and band edges in the primitive cell, in our DFT code (160 atoms): 84 s on 32 vCPUs (Intel Xeon)."]}